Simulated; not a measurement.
{"formula": "AgCd2InS4", "space_group": "I-42m", "property": "point defect", "of": {"defect": "N on S's site"}, "method": {"name": "HSE06 supercell at one k-point, with the atoms held where r²SCAN+rVV10 left them after a search in PBEsol, and corrected for its size", "program": "VASP 6.6.1, with our DFT code for the band gap and the permittivities, and pydefect 0.10.1 for the correction", "known_error": "Only two deep acceptors' levels were checked, which were 0.06 and 0.13 eV deeper than measured."}, "notes": ["Charges from +3 to −1 were calculated, in a supercell of 48 atoms whose images lie 10.9 Å apart. There, at one mean-value k-point, away from Γ, VASP relaxed 16 defect structures with PBEsol, and then, with r²SCAN+rVV10, the best at each charge that the defect held. A relaxation stops, often at its first step in the second functional, once it is predicted to gain under 4 meV more in the first or 8 meV in the second, and that gain is counted. One that runs out of steps may have up to 50 meV left. The size correction (after Kumagai and Oba) uses a static permittivity of 9.1 to 9.3 by axis.", "Only the nearest neighbours are listed, so longer bonds may be left out.", "The remaining notes are on the crystal's structure and ground state.", "r²SCAN+rVV10 puts Cu's and Ag's filled d levels too high, so such a compound's gap is typically 0.6 to 1.1 eV too narrow, and can close."], "values": {"host_band_gap_eV": 1.76, "stable_charges": [0, -1], "transition_levels": [{"charges": "0/-1", "above_valence_band_eV": 0.6, "below_conduction_band_eV": 1.16}]}, "structure": {"cell": {"a": 5.864, "c": 11.463}, "sites": [["Ag", "2a", 0, 0, 0], ["Cd", "4d", 0, 0.5, 0.25], ["In", "2b", 0, 0, 0.5], ["S", "8i", 0.2444, 0.2444, 0.377]], "relaxed_in": "r²SCAN+rVV10", "starting_structure": "a calculated one from the Alexandria database"}, "ground_state": {"method": "r²SCAN+rVV10", "program": "our DFT code", "energy_above_hull_meV_per_atom": 5, "magnetic_order": "none"}, "notes_on_the_results": {"notes": ["VASP then ran HSE06 on three of the defect's structures and on the perfect cell, with the atoms held. Those are the states that were stable in r²SCAN or might become so, and the hybrid hasn't tested any other charge. The valence-band top is the perfect cell's highest level, moved by r²SCAN's step from its k-point to the true top, and the gap of 1.8 eV is HSE06's by our DFT code.", "As the Fermi level rises through the gap, the defect's charge goes from 0 to −1. (0/−1) lies 0.60 eV above the valence-band top and 1.16 eV below the conduction-band bottom. No positive state was found to be stable in the gap.", "Counting from the valence-band top, the study from r²SCAN+rVV10's energies, in the same gap, has (0/−1) at 0.69 eV.", "At a charge of −1, it has 1 In at 2.08 Å, 2 Cd at 2.17 Å and 1 Ag at 2.23 Å, where S had 1 In at 2.47 Å, 2 Cd at 2.53 Å and 1 Ag at 2.55 Å. At a charge of 0, with one unpaired electron and 77% of the atoms' spin on one N and one Ag, it has 1 In at 2.12 Å, 1 Ag at 2.18 Å and 2 Cd at 2.23 Å, where S had 1 In at 2.47 Å, 2 Cd at 2.53 Å and 1 Ag at 2.55 Å."]}, "run_times": {"this_property": ["Our DFT code, r²SCAN single point, 2 runs (8 atoms): 9 s (75 k-points) and 10 s (200 k-points) on 4 vCPUs (AMD EPYC).", "Our DFT code, r²SCAN single point with band energies, 3 runs (8 atoms): from 7 s (75 k-points, bands at 3 k-points) to 15 s (75 k-points, bands at 49 k-points) on 4 vCPUs (AMD EPYC), summing to 32 s.", "Our DFT code, HSE06 single point (8 atoms, 75 k-points): 25 s on 16 vCPUs (AMD EPYC).", "Our DFT code, r²SCAN DFPT Γ-point phonons, permittivity and Born charges with their ground state (8 atoms, 147 k-points, 8×8×8 k-mesh for the density and further k-points of its own for the field's response): 71 s on 16 vCPUs (AMD EPYC).", "pydefect, finite-size charge corrections, 23 runs: 2 to 3 s each on 4 vCPUs, summing to 53 s.", "Its runs, timed or not, include those on the perfect crystal, and the semilocal search for the defect's structures."]}}